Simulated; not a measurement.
{"material": "amorphous SiO₂/largely crystalline HfO₂ with an oxide layer of 75% Ga and 25% Al", "family": "dipole layers between amorphous silica and largely crystalline hafnia", "design": {"dopant": "Al", "codopant": "Ga", "share": 75}, "added_cations_1e14_per_cm2": {"Al": 1.81, "Ga": 5.44}, "method": "Learned potentials made this structure. NEP89 quenched the two films, and PET-MAD relaxed them, and then, with every mass set to 25 u, melted the middle of the stack at 5000 K, held it at 3200 K for 4.5 ps, cooled it to 1400 K in 9 ps and then to 100 K, and relaxed it. r²SCAN at 500 eV (PAW, Γ point, dipole correction) then relaxed it for up to 12 steps, towards 0.12 eV/Å. Atoms tagged 0 stayed where the potentials put them, and those tagged 2 moved as one body. The undoped stacks' and crystalline oxides' values were calculated beforehand in the DFT code, with the same PAW files. A threshold shift is the vacuum step of a blank, which is the same stack with a layer of HfO₂, less this stack's.", "check_against_measurements": "This method missed its check: for six elements, differences between mean shifts were 0.32 V off, where 0.25 was allowed and predicting no change gives 0.44. That supports a large change's direction, and not its size. The other quantities are unchecked. Measured with Al alone, in other stacks: +40 mV for each 10¹⁴/cm² (Suarez-Segovia et al., IEEE Electron Device Letters), and +0.12 V for 0.56 nm of its oxide (Zheng et al., IEEE Transactions on Electron Devices, 2022). No measured shift was compared for Ga.", "limits": "There is no silicon channel, gate metal or fixed charge, and the layer was put at the interface by hand. The potentials have no explicit long-range electrostatics. PET-MAD's energies favour large dipoles more than r²SCAN's do, so it probably exaggerates differences between layers. The slab's free faces can set its gap. The melt's height is fixed by an assumed volume for each oxide, which the added thickness mostly repeats.", "note": "This is one small glass. Its step scatters from glass to glass by 0.6 to 1.2 V, depending on the layer, so only the mean of many is a prediction. A state's shares are as the DFT code divides it among the atoms, and another division would give other shares.", "zero_of_the_shifts": "The blank only adds HfO₂ to HfO₂, which should shift nothing, yet its vacuum step lies 0.26 ± 0.05 V from that of the stack with no layer, for an unknown cause. So the zero of these shifts is unsure by about that much, and those from the blank were mostly more negative than the measured ones.", "threshold_shift_of_all_cells_V": {"mean": 0.098, "standard_error": 0.073, "cells": 128, "mean_from_the_stack_with_no_layer": 0.363}, "r2SCAN": {"vacuum_step_hafnia_less_silica_eV": -1.88, "slab_gap_eV": 3.925, "highest_filled_state_shares": {"O": 0.96, "Si": 0.0, "Hf": 0.02, "Ga": 0.02, "Al": 0.0}, "lowest_empty_state_shares": {"O": 0.4, "Si": 0.0, "Hf": 0.6, "Ga": 0.0, "Al": 0.0}, "threshold_shift_V": 0.466, "largest_force_left_eV_per_angstrom": 1.373, "dopants": {"Al": {"effective_coordination_number": 4.19, "oxygen_bond_angstrom": 1.808, "share_of_its_oxygens_on_Si": 0.33, "share_of_its_oxygens_on_Hf": 0.78}, "Ga": {"effective_coordination_number": 3.72, "oxygen_bond_angstrom": 1.837, "share_of_its_oxygens_on_Si": 0.42, "share_of_its_oxygens_on_Hf": 0.63}}, "Si_O_Si_bridges": 43, "oxygens_on_one_Si": 10, "O_O_bonds": 0}, "structure_from_the_learned_potentials": {"cell_angstrom": [10.5, 10.5, 29.0], "elements": "O O O O O Si Si O Si Si Si O Si Si O O O Si O Si Si O O Si Si Si O O O O O Si O O O O O O O O Si O O O Si O O O O O O O O Si O O O Si Si O Si Si Si O Si O Si O O O O O Hf O O O Hf O Hf O O O O O O O Hf O O O Hf Hf O O O O Hf O O O O O O Hf Hf O Hf O Hf O O Hf O O Hf Hf O O Hf O Hf O Hf O Hf O Hf O O Hf O Hf O O Hf O O O O O O O Hf Hf O O Ga O Al Al Ga O O Ga O O O Ga O O Ga O O Ga", "tags": "10101100000011110010110100110001001100111010000101011100101101001011011021122222121211221221222121211111111222211122211221121112221212122121121111111111111111111111", "positions_angstrom": [[9.749, 7.589, 10.962], [6.463, 9.793, 5.431], [8.221, 5.977, 12.49], [7.145, 3.904, 5.812], [7.398, 3.593, 11.726], [9.372, 0.779, 9.213], [5.062, 9.721, 6.269], [4.737, 3.018, 6.355], [2.286, 0.317, 6.348], [1.471, 7.931, 7.617], [6.609, 5.971, 8.704], [3.157, 4.156, 8.085], [3.311, 4.272, 11.848], [8.927, 7.495, 12.356], [1.209, 8.102, 9.207], [3.174, 10.112, 13.364], [5.326, 6.929, 8.329], [5.747, 4.28, 6.546], [4.244, 5.251, 12.689], [3.699, 2.698, 7.544], [0.356, 8.692, 10.454], [4.541, 1.512, 13.907], [3.79, 0.089, 5.712], [8.043, 2.994, 13.113], [8.681, 3.822, 6.379], [6.807, 9.943, 8.698], [10.032, 10.031, 9.986], [5.196, 7.602, 11.855], [4.597, 8.189, 6.159], [6.177, 4.528, 8.097], [0.676, 4.201, 8.723], [3.834, 2.087, 10.236], [8.748, 3.639, 7.999], [8.982, 10.395, 5.492], [2.51, 5.018, 10.599], [6.837, 5.816, 10.282], [1.889, 9.407, 7.06], [8.011, 6.479, 7.983], [9.764, 2.192, 9.915], [7.728, 0.698, 9.198], [2.133, 4.05, 9.352], [4.516, 2.015, 8.763], [7.128, 3.881, 14.253], [9.978, 0.842, 7.708], [9.97, 1.032, 6.092], [5.452, 10.163, 7.808], [8.366, 7.775, 5.669], [2.281, 2.51, 9.921], [2.732, 6.909, 7.365], [1.32, 8.983, 11.679], [0.962, 0.732, 5.484], [5.665, 6.708, 14.295], [3.934, 0.783, 11.16], [4.538, 6.782, 13.119], [9.45, 2.54, 5.732], [2.49, 1.681, 7.222], [7.694, 8.517, 12.264], [7.912, 9.303, 6.01], [6.252, 8.803, 11.619], [6.4, 9.11, 10.026], [9.066, 6.73, 6.723], [7.911, 5.013, 11.185], [4.341, 6.862, 7.02], [4.889, 5.607, 6.115], [4.4, 0.429, 12.674], [9.337, 5.275, 6.042], [9.737, 3.676, 9.263], [5.724, 10.068, 12.478], [0.046, 7.358, 7.054], [4.419, 3.295, 11.135], [9.252, 4.773, 10.331], [7.828, 9.237, 7.643], [9.674, 9.468, 22.029], [10.166, 5.862, 19.932], [4.983, 0.458, 18.043], [0.287, 0.719, 21.75], [7.006, 7.718, 23.12], [5.854, 2.468, 23.56], [4.415, 2.466, 22.04], [3.046, 9.46, 23.502], [7.314, 9.232, 19.114], [0.602, 5.969, 23.565], [7.448, 1.562, 13.539], [5.855, 5.972, 23.56], [5.993, 2.333, 16.427], [2.883, 1.447, 19.056], [7.006, 4.219, 23.125], [3.045, 5.963, 23.513], [2.14, 9.245, 19.15], [0.288, 4.217, 21.753], [9.671, 2.469, 22.032], [0.75, 7.779, 19.583], [3.009, 0.717, 21.554], [5.534, 4.216, 21.744], [3.046, 2.459, 23.518], [10.179, 9.634, 19.962], [9.673, 5.969, 22.028], [0.035, 6.753, 16.26], [0.602, 2.466, 23.569], [4.829, 9.47, 19.996], [0.306, 2.521, 19.973], [1.257, 9.219, 14.706], [0.833, 4.018, 15.179], [4.115, 2.432, 17.826], [9.034, 5.871, 17.754], [2.061, 6.318, 19.137], [9.078, 9.856, 18.085], [5.536, 7.715, 21.734], [4.417, 5.965, 22.039], [3.012, 7.704, 21.554], [8.293, 2.472, 23.497], [6.05, 7.727, 19.559], [7.981, 3.962, 18.348], [2.82, 3.964, 18.578], [1.754, 7.714, 23.139], [1.753, 4.214, 23.145], [8.262, 4.218, 21.54], [2.789, 2.064, 16.4], [3.739, 5.837, 18.082], [8.262, 0.723, 21.54], [7.003, 0.719, 23.123], [4.949, 5.926, 19.99], [1.237, 0.68, 19.623], [8.293, 9.469, 23.49], [1.093, 4.344, 19.545], [7.841, 1.049, 18.366], [6.242, 0.52, 19.524], [3.01, 4.206, 21.561], [0.603, 9.466, 23.567], [4.419, 9.465, 22.031], [4.626, 7.784, 18.136], [1.755, 0.714, 23.141], [9.616, 3.193, 13.004], [0.29, 7.719, 21.745], [6.401, 4.426, 19.501], [5.854, 9.468, 23.553], [8.294, 5.972, 23.492], [9.1, 9.384, 16.237], [8.264, 7.716, 21.538], [3.142, 9.744, 16.656], [7.356, 6.289, 19.025], [5.532, 0.718, 21.738], [0.433, 2.456, 16.531], [2.555, 0.335, 15.227], [2.992, 5.852, 16.312], [9.077, 2.425, 16.129], [10.229, 8.34, 15.286], [2.267, 3.416, 12.715], [3.775, 9.483, 18.271], [2.051, 8.71, 13.193], [7.676, 2.515, 17.225], [9.806, 7.664, 13.655], [0.219, 4.398, 17.691], [0.786, 3.013, 13.623], [0.877, 1.492, 14.762], [9.698, 7.808, 18.34], [0.248, 0.749, 17.837], [7.046, 5.661, 14.656], [3.115, 7.398, 13.5], [7.95, 5.947, 16.159], [1.292, 5.529, 15.99], [5.205, 4.376, 17.913], [5.596, 2.495, 19.768], [6.111, 2.138, 14.632]]}, "structure_after_r2SCAN": {"cell_angstrom": [10.5, 10.5, 29.0], "elements": "O O O O O Si Si O Si Si Si O Si Si O O O Si O Si Si O O Si Si Si O O O O O Si O O O O O O O O Si O O O Si O O O O O O O O Si O O O Si Si O Si Si Si O Si O Si O O O O O Hf O O O Hf O Hf O O O O O O O Hf O O O Hf Hf O O O O Hf O O O O O O Hf Hf O Hf O Hf O O Hf O O Hf Hf O O Hf O Hf O Hf O Hf O Hf O O Hf O Hf O O Hf O O O O O O O Hf Hf O O Ga O Al Al Ga O O Ga O O O Ga O O Ga O O Ga", "tags": "10101100000011110010110100110001001100111010000101011100101101001011011021122222121211221221222121211111111222211122211221121112221212122121121111111111111111111111", "positions_angstrom": [[9.851, 7.746, 10.988], [6.463, 9.793, 5.431], [8.343, 6.151, 12.489], [7.145, 3.904, 5.812], [7.516, 3.752, 11.818], [9.401, 0.816, 9.226], [5.062, 9.721, 6.269], [4.737, 3.018, 6.355], [2.286, 0.317, 6.348], [1.471, 7.931, 7.617], [6.609, 5.971, 8.704], [3.157, 4.156, 8.085], [3.43, 4.522, 11.71], [8.997, 7.693, 12.35], [1.252, 8.132, 9.207], [3.539, 10.188, 13.402], [5.326, 6.929, 8.329], [5.747, 4.28, 6.546], [4.311, 5.57, 12.533], [3.699, 2.698, 7.544], [0.492, 8.801, 10.465], [4.742, 1.714, 13.951], [3.79, 0.089, 5.712], [8.259, 3.29, 13.218], [8.681, 3.822, 6.379], [6.807, 9.943, 8.698], [10.165, 10.139, 10.024], [4.974, 8.076, 12.088], [4.597, 8.189, 6.159], [6.177, 4.528, 8.097], [0.676, 4.201, 8.723], [3.901, 2.254, 10.245], [8.748, 3.639, 7.999], [8.982, 10.395, 5.492], [2.543, 5.196, 10.488], [6.85, 5.897, 10.3], [1.889, 9.407, 7.06], [8.011, 6.479, 7.983], [9.742, 2.244, 9.931], [7.759, 0.664, 9.234], [2.135, 4.124, 9.338], [4.516, 2.015, 8.763], [7.324, 4.215, 14.3], [9.978, 0.842, 7.708], [9.97, 1.032, 6.092], [5.452, 10.163, 7.808], [8.366, 7.775, 5.669], [2.329, 2.628, 9.992], [2.732, 6.909, 7.365], [1.538, 9.066, 11.645], [0.962, 0.732, 5.484], [5.733, 6.874, 14.299], [4.012, 1.028, 11.261], [4.52, 6.994, 13.241], [9.45, 2.54, 5.732], [2.49, 1.681, 7.222], [7.656, 8.566, 12.231], [7.912, 9.303, 6.01], [6.248, 9.006, 11.632], [6.346, 9.116, 10.018], [9.066, 6.73, 6.723], [7.981, 5.155, 11.198], [4.341, 6.862, 7.02], [4.889, 5.607, 6.115], [4.638, 0.645, 12.69], [9.337, 5.275, 6.042], [9.729, 3.717, 9.263], [6.023, 10.443, 12.357], [0.046, 7.358, 7.054], [4.537, 3.549, 10.993], [9.276, 4.876, 10.288], [7.828, 9.237, 7.643], [10.269, 10.064, 21.945], [10.648, 6.487, 19.858], [5.317, 0.994, 17.96], [0.882, 1.314, 21.666], [7.6, 8.314, 23.036], [6.449, 3.064, 23.475], [5.01, 3.062, 21.956], [3.641, 10.056, 23.418], [7.79, 9.834, 19.028], [1.197, 6.565, 23.481], [7.712, 1.854, 13.707], [6.45, 6.568, 23.475], [6.346, 2.828, 16.429], [3.265, 2.115, 19.003], [7.601, 4.815, 23.041], [3.64, 6.559, 23.429], [2.601, 9.851, 19.08], [0.882, 4.812, 21.669], [10.266, 3.064, 21.948], [1.188, 8.356, 19.448], [3.604, 1.313, 21.47], [6.129, 4.812, 21.66], [3.641, 3.055, 23.434], [10.632, 10.197, 19.851], [10.268, 6.564, 21.944], [0.544, 7.23, 15.993], [1.197, 3.062, 23.485], [5.34, 10.03, 19.915], [0.724, 3.106, 19.919], [1.434, 9.694, 14.598], [1.371, 4.675, 15.048], [4.493, 3.016, 17.728], [9.503, 6.41, 17.523], [2.522, 6.908, 19.061], [9.508, 10.444, 17.975], [6.131, 8.31, 21.65], [5.012, 6.56, 21.955], [3.607, 8.3, 21.47], [8.888, 3.068, 23.413], [6.523, 8.303, 19.428], [8.366, 4.546, 18.154], [3.184, 4.563, 18.38], [2.349, 8.31, 23.055], [2.348, 4.809, 23.061], [8.857, 4.814, 21.456], [3.22, 2.537, 16.295], [4.15, 6.424, 17.959], [8.857, 1.318, 21.456], [7.598, 1.315, 23.039], [5.446, 6.526, 19.886], [1.659, 1.274, 19.526], [8.888, 10.065, 23.406], [1.504, 4.943, 19.436], [8.248, 1.627, 18.203], [6.649, 1.102, 19.38], [3.605, 4.802, 21.477], [1.198, 10.062, 23.482], [5.014, 10.061, 21.947], [5.074, 8.374, 18.022], [2.35, 1.31, 23.057], [9.81, 3.595, 13.044], [0.885, 8.315, 21.661], [6.841, 5.019, 19.342], [6.449, 10.064, 23.469], [8.889, 6.568, 23.408], [9.364, 9.938, 16.14], [8.859, 8.312, 21.454], [3.466, 10.225, 16.551], [7.832, 6.88, 18.845], [6.127, 1.314, 21.654], [0.908, 3.147, 16.498], [2.855, 0.795, 15.132], [3.525, 6.446, 16.181], [9.562, 3.088, 16.012], [10.41, 8.815, 15.194], [2.468, 3.649, 12.629], [4.185, 10.014, 18.15], [2.231, 8.984, 13.201], [8.114, 3.085, 17.052], [9.839, 8.041, 13.634], [0.503, 4.893, 17.705], [0.999, 3.494, 13.633], [1.224, 2.02, 14.765], [10.216, 8.37, 18.12], [0.665, 1.371, 17.739], [7.274, 6.015, 14.612], [2.954, 7.397, 13.766], [8.338, 6.483, 15.965], [2.007, 6.422, 15.192], [5.609, 4.962, 17.802], [6.023, 3.077, 19.657], [6.299, 2.442, 14.675]]}, "run_times": ["melt and quench of 2 cells with the learned potential PET-MAD, 64 runs (164 atoms): 2,758 to 4,999 s each on 4 vCPUs (AMD EPYC, Intel Xeon).", "r²SCAN relaxation, 128 runs (164 atoms): 114 to 558 s each on 16 vCPUs (AMD EPYC, Intel Xeon).", "HSE06 single point, 4 runs (164 atoms): 427 to 525 s each on 16 vCPUs (AMD EPYC)."]}